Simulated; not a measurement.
{"formula": "Sc3HfAl4", "space_group": "Pmma", "property": "relaxed structure and formation energy", "method": {"name": "r²SCAN", "program": "dft", "known_error": "On alloys and other crystals with few anions or none in our tests, it missed measured formation enthalpies by 0.05 eV per atom and volumes by 1.5% on average. Its competing phases and elements may have used any of our builds. Put on one zero, their energies agreed within 0.13 meV per atom in nine of ten, but about one magnetic run in fifty ended in another state."}, "notes": ["A learned potential took the relaxation's first steps, and DFT finished it. No distortion of lower symmetry was looked for, except any that an order of spins or orbitals brings, so the crystal may be unstable against one.", "The values with spin–orbit coupling rest on a further run, with no atom moved and the spins started along c. All the others leave it out.", "The hull is built from a list of measured and predicted phases of these elements, in the same method. Most of those were relaxed by a learned potential and then loosely by DFT, which in a few left the potential's cell as it was.", "In our tests the cohesive energies of 22 transition metals missed by 0.4 eV per atom on average, and a compound carries its elements' errors in proportion.", "The states at the Fermi level are averaged over about 0.1 eV.", "A label such as Sc1 counts that element's sites, in the structure's order.", "The formation energy is relative to hcp Sc (ferromagnetic in r²SCAN, unlike the real metal; the moments lower that metal by about 40 meV per Sc atom), hcp Hf and fcc Al.", "Our list of phases has no other structure of this formula, so none was compared."], "caution": "Some of these results are doubtful; see the notes after them.", "values": {"formation_energy_eV_per_atom": -0.429, "energy_above_hull_meV_per_atom": 49, "cohesive_energy_eV_per_atom": 4.53, "band_gap_eV": 0.0, "states_at_fermi_level_per_eV_per_atom": 0.57, "unenhanced_sommerfeld_coefficient_mJ_per_K2_per_mol_of_atoms": 1.34, "density_g_per_cm3": 4.59, "volume_Å3_per_atom": 19.06, "magnetic_order": "antiferromagnetic", "kind_of_order_is_decided_in_this_method": false, "net_moment_μB_per_formula_unit": 0.0, "formation_energy_with_spin_orbit_eV_per_atom": -0.429, "band_gap_with_spin_orbit_eV": 0.0, "states_at_fermi_level_with_spin_orbit_per_eV_per_atom": 0.57, "dimensions_of_bonding": 3, "is_polar": false, "nearest_neighbours_Å": {"Sc–Al": 2.92, "Hf–Al": 2.96}, "neighbours": {"Sc1": "8 Al at 2.99 Å, 2 Sc at 3.07 Å and 2 Hf at 3.08 Å [cuboctahedron]", "Sc2": "8 Al (2 at 2.93, 4 at 2.97 and 2 at 3.06 Å) and 4 Sc (2 at 3.07 and 2 at 3.08 Å) [anticuboctahedron]", "Sc3": "8 Al (2 at 2.92, 4 at 2.95 and 2 at 3.01 Å), 2 Hf at 3.05 Å and 2 Sc at 3.08 Å [anticuboctahedron]", "Hf": "8 Al at 2.96 Å and 4 Sc (2 at 3.05 and 2 at 3.08 Å) [cuboctahedron]", "Al1": "6 Sc (2 at 2.95, 2 at 2.97 and 2 at 2.99 Å), 2 Hf at 2.96 Å and 4 Al (2 at 3.02, 1 at 3.03 and 1 at 3.13 Å) [cuboctahedron]", "Al2": "6 Sc at 2.92 to 3.06 Å, 2 Hf at 2.96 Å and 4 Al (3 at 3.02 and 1 at 3.13 Å) [anticuboctahedron]"}, "lowest_mixture_of_other_formulas": [{"formula": "ScAl", "space_group": "Pbam", "share_of_atoms": 0.75, "formation_energy_eV_per_atom": -0.479, "structure_is_from": "OQMD"}, {"formula": "Hf6Al7", "space_group": "R-3m", "share_of_atoms": 0.163, "formation_energy_eV_per_atom": -0.489, "structure_is_from": "Alexandria"}, {"formula": "Hf4Al3", "space_group": "P6/mmm", "share_of_atoms": 0.087, "formation_energy_eV_per_atom": -0.446, "structure_is_from": "the Materials Project"}], "energy_above_that_mixture_meV_per_atom": 49}, "structure": {"cell": {"a": 9.72, "b": 6.155, "c": 5.098}, "sites": [["Sc", "2a", 0, 0, 0], ["Sc", "2e", 0.25, 0, 0.3674], ["Sc", "2f", 0.25, 0.5, 0.3625], ["Hf", "2b", 0, 0.5, 0], ["Al", "4h", 0, 0.2542, 0.5], ["Al", "4k", 0.25, 0.2544, 0.8528]], "relaxed_in": "r²SCAN", "before_relaxation": {"source": "a calculated one from the Alexandria database", "space_group": "Pmma", "cell": {"a": 9.716, "b": 6.219, "c": 5.074}, "sites": [["Sc", "2a", 0, 0, 0], ["Sc", "2e", 0.25, 0, 0.3781], ["Sc", "2f", 0.25, 0.5, 0.3748], ["Hf", "2b", 0, 0.5, 0], ["Al", "4h", 0, 0.2536, 0.5], ["Al", "4k", 0.25, 0.253, 0.8645]]}}, "notes_on_the_results": {"notes": ["The magnetic order is undecided, since the lowest states are too close to rank with confidence. DFT often gives a metal weak moments that the real one lacks, so this one's may not be real."]}, "run_times": {"relaxation_and_ground_state": ["The learned potential PET-MAD, first guess at the structure, which DFT may not use (16 atoms): 22 s on 4 vCPUs (AMD EPYC).", "r²SCAN single point, 3 runs (16 atoms): from 13 s (108 k-points, light settings) to 20 s (36 k-points, spin-polarised) on 4 vCPUs (AMD EPYC), summing to 46 s.", "r²SCAN single point, 21 runs: from 10 s (16 atoms, 288 k-points) to 60 s (32 atoms, 160 k-points, spin-polarised) on 16 vCPUs, summing to 8.7 min.", "r²SCAN relaxation, 3 runs (16 atoms): from 14 s (120 k-points, 5 steps) to 21 s (120 k-points, spin-polarised, 5 steps) on 16 vCPUs (AMD EPYC), summing to 54 s.", "r²SCAN single point with band energies (32 atoms, 160 k-points, bands at 102 k-points, spin-polarised): 96 s on 16 vCPUs (AMD EPYC).", "r²SCAN single point with density of states (32 atoms, 45 k-points, 360-point k-mesh for the density of states, spin-polarised): 46 s on 16 vCPUs (AMD EPYC).", "r²SCAN+SOC single point with density of states (32 atoms, 45 k-points, 360-point k-mesh for the density of states): 2.7 min on 16 vCPUs (AMD EPYC).", "Together these used 4.0 vCPU-hours."]}}